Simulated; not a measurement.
{"formula": "Ti3CAs", "space_group": "Cmcm", "property": "electric field gradients and quadrupole couplings", "method": {"name": "r²SCAN", "program": "dft", "known_error": "In our tests on 74 crystals, 83 quadrupole couplings of various elements lay typically 10% from the measured ones, and within 25% four times in five, though small ones can be far off."}, "notes": ["The gradients are for atoms at rest. Vzz is the tensor's principal value of largest size. A coupling is the size of eQVzz/h, for the isotope's tabulated quadrupole moment Q (Stone, IAEA, INDC(NDS)-0833, 2021). A site's number counts its element's sites in the structure's order."], "caution": "Some of these results are doubtful; see the notes after them.", "structure": {"cell": {"a": 3.271, "b": 10.303, "c": 8.122}, "sites": [["Ti", "4c", 0, 0.0543, 0.25], ["Ti", "8f", 0, 0.3709, 0.0522], ["C", "4a", 0, 0, 0], ["As", "4c", 0, 0.747, 0.25]], "relaxed_in": "r²SCAN", "starting_structure": "a calculated one from the Alexandria database"}, "values": {"sites": {"Ti1": {"Vzz_1e21_V_per_m2": -8.26, "asymmetry": 0.76, "isotope": "49Ti", "quadrupole_coupling_size_MHz": 49.3, "highest_NQR_line_MHz": 9.91}, "Ti2": {"Vzz_1e21_V_per_m2": 3.01, "asymmetry": 0.05, "isotope": "49Ti", "quadrupole_coupling_size_MHz": 18.0, "highest_NQR_line_MHz": 3.85}, "C": {"Vzz_1e21_V_per_m2": -0.39, "asymmetry": 0.33}, "As": {"Vzz_1e21_V_per_m2": -4.04, "asymmetry": 0.47, "Vzz_axis": "along a", "isotope": "75As", "quadrupole_coupling_size_MHz": 30.4, "highest_NQR_line_MHz": 15.7}}}, "ground_state": {"method": "r²SCAN", "program": "dft", "energy_above_hull_meV_per_atom": 0, "magnetic_order": "none"}, "notes_on_the_results": {"notes": ["By Löwdin's projections, As's p orbital along the axis of Vzz holds 1.32 electrons, and the two across it 1.32 each on average. These counts move charge from anions to cations, so they compare only between sites with like neighbours, and to about 0.03 electron. In our tests an imbalance of under 0.2 electron followed the gradient poorly.", "At Ti1, Ti2 and C, a coarser mesh of k-points may change the gradient by up to a quarter, or by 0.04 × 10²¹ V/m² where it is small."]}, "run_times": {"this_property": ["r²SCAN single point with electric field gradients, 2 runs (10 atoms): 13 s (1,500 k-points) and 25 s (3,024 k-points) on 16 vCPUs (AMD EPYC).", "r²SCAN single point (10 atoms, 600 k-points): 32 s on 4 vCPUs (AMD EPYC).", "Together these used 12 vCPU-minutes."]}}